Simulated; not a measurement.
{"formula": "CaTi(SO4)3", "space_group": "R3c", "property": "refractive index and optical absorption", "method": {"name": "r²SCAN by independent particles, moved to HSE06's gap, without excitons, local fields, phonons or spin–orbit coupling", "program": "dft", "known_error": "In our tests on 54 crystals with direct gaps over 1.2 eV, it missed the refractive index measured below the gap by 3% on average, while Abbe numbers were about a quarter too high, and absorption near the edge was often only half the measured."}, "notes": ["The onsets share the error of HSE06's gap. In our tests on 35 oxides of early transition metals to which it gave over 4 eV, HSE06's gap was always wider than the measured one, mostly an edge of absorption, by 1.0 eV on average.", "The remaining notes are on the crystal's structure and ground state.", "The gap in r²SCAN is typically 20 to 30% too narrow, by our tests."], "structure": {"cell": {"a": 8.645, "c": 23.01}, "sites": [["Ca", "6a", 0, 0, -0.0001], ["Ti", "6a", 0, 0, 0.2135], ["S", "18b", 0.0842, 0.3671, 0.282], ["O", "18b", 0.0292, 0.207, 0.5674], ["O", "18b", 0.0299, 0.2696, 0.9712], ["O", "18b", 0.1026, 0.21, 0.2629], ["O", "18b", 0.2201, 0.4518, 0.3302]], "relaxed_in": "r²SCAN", "starting_structure": "a calculated one from the Materials Project"}, "values": {"refractive_index_at_long_wavelengths": 1.69, "electronic_permittivity": 2.86, "refractive_index_at_589_nm": 1.74, "refractive_index_at_589_nm_by_polarisation": {"across c": 1.73, "along c": 1.74}, "birefringence_at_long_wavelengths": 0.006, "birefringence_at_589_nm": 0.007, "abbe_number": 21, "onset_of_direct_absorption_at_1_per_μm_eV": 4.07, "onset_above_band_gap_eV": 0.04, "onset_of_direct_absorption_at_10_per_μm_eV": 4.28, "direct_absorption_at_589_nm_per_μm": 0, "efficiency_of_an_ideal_solar_cell_0.5_μm_thick_by_direct_absorption_percent": 0.0}, "ground_state": {"method": "r²SCAN", "program": "dft", "energy_above_hull_meV_per_atom": 0, "magnetic_order": "none"}, "notes_on_the_results": {"notes": ["Every transition is moved up by 1.22 eV, which makes the least direct gap 4.04 eV, as in HSE06. That is also its band gap.", "The transition across r²SCAN's least direct gap, at Γ, is weak: its Kane energy 2|p|²/m is 0.02 eV, as a mean over polarisations (0.00 across c and 0.06 along c). Several states lie at each end, and the Kane energy is summed over those at one end. The first transition at that point whose mean Kane energy is 1 eV or more lies 2.31 eV higher.", "The polarisations' onsets lie close together: their spread, from where one reaches 1 per μm to where all do, is 0.07 eV.", "Up to 11 eV, the mean ε₂, smoothed, has peaks of 3.7 at 4.6 eV, 1.8 at 6.4 eV and 1.0 at 8.4 eV."]}, "run_times": {"this_property": ["HSE06 single point with band energies (34 atoms, 25 k-points, bands at 3 k-points): 64 s on 16 vCPUs (AMD EPYC).", "r²SCAN single point with independent-particle optics, 2 runs (34 atoms, 50 k-points): 72 s (1 k-point for the optics, 74 empty bands) and 14 min (125 empty bands) on 4 vCPUs (AMD EPYC).", "Together these used 78 vCPU-minutes."]}}